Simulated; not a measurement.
{"formula": "Rb2CrO4", "space_group": "Pnma", "property": "large polarons", "method": {"name": "r²SCAN, by Fröhlich's model and Feynman's solution of it, from the band masses, the Born charges and the vibrations at Γ", "program": "dft", "known_error": "In our tests on six simple semiconductors and halides, the electrons' coupling lay within 20% of the value that follows from measurements in five (listed by Devreese, arXiv:cond-mat/0004497) and was half of it in CuCl (whose measured phonon we took from memory), and holes, edges of d or f bands and compounds of Pb, Bi or Po weren't tested."}, "notes": ["Masses are in electron masses, at the polar phonons' energy from each band edge, and α is the Fröhlich coupling. The model leaves out short-range forces, which can trap a carrier whatever its α.", "Here k is in the reciprocal vectors of the cell that is given.", "The remaining notes are on the crystal's structure and ground state.", "In a chromate or an alkali metal's vanadate, the gap in r²SCAN can be too wide, as four were by 15 to 23% in our tests."], "structure": {"cell": {"a": 8.007, "b": 6.042, "c": 10.714}, "sites": [["Rb", "4c", 0.0161, 0.25, 0.1964], ["Rb", "4c", 0.3327, 0.25, 0.9106], ["Cr", "4c", 0.2666, 0.25, 0.5786], ["O", "4c", 0.2053, 0.25, 0.4319], ["O", "4c", 0.471, 0.25, 0.5863], ["O", "8d", 0.1928, 0.0279, 0.6476]], "relaxed_in": "r²SCAN", "starting_structure": "a measured one from the Crystallography Open Database"}, "values": {"electron_frohlich_coupling": null, "electron_polaron_binding_meV": null, "electron_polaron_mass_m_e": null, "hole_frohlich_coupling": null, "hole_polaron_binding_meV": null, "hole_polaron_mass_m_e": null, "mean_longitudinal_polar_phonon_meV": 27}, "ground_state": {"method": "r²SCAN", "program": "dft", "energy_above_hull_meV_per_atom": 0, "magnetic_order": "none"}, "notes_on_the_results": {"notes": ["ε∞ is 2.69 and ε₀ is 6.60, and 1/ε∞ − 1/ε₀, as a mean over directions, is 0.220. The longitudinal polar modes that screen most lie between 16 and 121 meV. One mean stands for them only roughly.", "Electrons, at Γ: the conductivity mass is 5.0, and α uses ⟨√m⟩² = 5.1. Summed over the polar modes, α is 11.96, and with a mean phonon of 27 meV the length √(ħ/2mω) is 5.3 Å. The polaron is bound by 488 meV, and its mass is 1400. The polaron's binding and mass are unsure, since so strongly coupled a carrier may well trap itself and hop, which a large polaron's model doesn't describe. None of these numbers for the electrons counts as a value, since in r²SCAN another valley at the zone-boundary point k = (0, 0.5, 0.5), or a flat stretch of the band, lies within 0.05 eV of their edge, and the model leaves that out.", "Holes, at Γ: the conductivity mass is 0.41, and α uses ⟨√m⟩² = 6.2. Summed over the polar modes, α is 13.20, and with a mean phonon of 27 meV the length √(ħ/2mω) is 4.8 Å. The polaron is bound by 578 meV, and its mass is 2.6. With the band's anisotropy, the coupling is taken to add to the polaron's mass as α = 5.89 would in a round band. The polaron's binding and mass are unsure, since so strongly coupled a carrier may well trap itself and hop, which a large polaron's model doesn't describe. None of these numbers for the holes counts as a value, since in some directions their band turns back short of the energy at which its mass is fitted, which can make the conductivity mass several times too light, and since in r²SCAN another valley at the zone-boundary point k = (0, 0.5, 0.5), or a flat stretch of the band, lies within 0.05 eV of their edge, and the model leaves that out."]}, "run_times": {"this_property": ["r²SCAN DFPT Γ-point phonons, permittivity and Born charges with their ground state (28 atoms, 24 k-points, further k-points of its own for the field's response): 8.5 min on 4 vCPUs (Intel Xeon Platinum 8124M).", "r²SCAN single point with band energies (28 atoms, 24 k-points, bands at 56 k-points): 40 s on 16 vCPUs (Intel Xeon).", "r²SCAN single point with band energies, 3 runs (28 atoms, 24 k-points, bands at 4 k-points): 18 to 20 s each on 4 vCPUs (AMD EPYC), summing to 56 s.", "Together these used 48 vCPU-minutes."]}}